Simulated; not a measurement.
{"formula": "Mg2FePtO6", "space_group": "R3", "property": "magnetic ground state among collinear orders", "method": {"name": "r²SCAN+U (U = 2.5 eV on Fe)", "program": "dft", "known_error": "On oxides and halides with a U in our tests, it told rightly whether a magnet has a net moment or is an antiferromagnet in 158 of 184, missed measured ordered moments by 0.3 μB on average, and gave an order to 10 of 11 that really have none. Its competing phases and elements may have used one too. Put on one zero, their energies agreed within 0.13 meV per atom in nine of ten, but about one magnetic run in fifty ended in another state."}, "notes": ["The moments are spins alone, and a site's is that within a sphere whose radius is about 0.4 of its atom's shortest bond.", "A label such as O2 counts that element's sites, in the structure's order.", "The values with spin–orbit coupling rest on a further run, with no atom moved and the spins started along c. All the others leave it out.", "The polarisation is averaged over about 0.1 eV."], "caution": "Some of these results are doubtful; see the notes after them.", "structure": {"cell": {"a": 5.125, "c": 13.794}, "sites": [["Mg", "3a", 0, 0, 0], ["Mg", "3a", 0, 0, 0.2838], ["Fe", "3a", 0, 0, 0.488], ["Pt", "3a", 0, 0, 0.7968], ["O", "9b", 0.0207, 0.6503, 0.0579], ["O", "9b", 0.0319, 0.3575, 0.5527]], "relaxed_in": "r²SCAN+U (U = 2.5 eV on Fe)", "starting_structure": "a calculated one, made by putting other elements into a structure from the Materials Project or the Crystallography Open Database and relaxing it with the learned potential PET-OMat"}, "values": {"magnetic_order": "ferromagnetic", "kind_of_order_is_decided_in_this_method": true, "net_moment_μB_per_formula_unit": 4.0, "magnetisation_T": 0.45, "site_moments_μB": {"Fe": 3.87, "Pt": -0.22, "O2": 0.04}, "spin_polarisation_at_fermi_level_percent": 100, "whole_band_gap_of_the_insulating_spin_eV": 2.49, "with_spin_orbit": {"sizes_of_spin_moments_μB": {"Fe": 3.88, "Pt": 0.18}, "net_spin_moment_μB_per_formula_unit": 4.15}, "without_it_on_the_same_k_points": {"sizes_of_spin_moments_μB": {"Fe": 3.87, "Pt": 0.22}, "net_spin_moment_μB_per_formula_unit": 4.0}, "list_of_orders": [{"order": "parallel spins", "energy_meV_per_magnetic_atom": 0}, {"order": "spins opposed in none of the Fe–Fe pairs at 5.12 Å and half at 5.47 Å", "energy_meV_per_magnetic_atom": 19.9}, {"order": "spins opposed in 2/3 of the Fe–Fe pairs at 5.12 Å and 1/3 at 5.47 Å", "energy_meV_per_magnetic_atom": 22}, {"order": "spins opposed in 2/3 of the Fe–Fe pairs at 5.12 Å and 2/3 at 5.47 Å", "energy_meV_per_magnetic_atom": 39}]}, "ground_state": {"method": "r²SCAN+U", "program": "dft", "energy_above_hull_meV_per_atom": 59}, "notes_on_the_results": {"notes": ["By their coarse meshes of k-points, the list's energies can be several meV off.", "This is the lowest state found from 14 collinear starts. The list's distances and energies, per Fe, are from rougher runs with fewer k-points, on the structure relaxed from parallel spins. With the two compared states relaxed and with the full k-points, the best other state lies 21 meV per Fe higher. The list leaves out further states, from +43 up.", "The Fe ions lie on a symmetry axis and, by a rough count from the net moment, may have their d level partly filled. Uniform strains that split it led to no clearly lower state, but no run started from a Jahn–Teller distortion that alternates from ion to ion. So r²SCAN+U could have missed a gap that needs such a distortion, or an order of the orbitals or charges.", "The electrons with a U may settle in several states, and this is the lowest that a search found in this cell.", "It is a half-metal, with its gap in the minority spin.", "The crystal comes out as a metal with its U, which suits insulators: a U favours moments, and an order of charges or orbitals that would open a gap can be missed."]}}